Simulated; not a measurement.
{"material": "amorphous Hf₅₂Ta₂₇Al₂₁ oxide", "family": "amorphous high-κ oxides", "design": {"base": "Hf", "second": "Ta", "second_percent": 27, "third": "Al", "third_percent": 21, "fourth": null, "fourth_percent": 0, "nitrogen": 0}, "nominal_atomic_percent": {"Al": 6.93, "Hf": 17.16, "O": 67.0, "Ta": 8.91}, "method": "The learned potential PET-MAD-S 1.6 cooled 6 melts of about 100 atoms (starting temperature 4300 to 4500 K) at 95 to 99 K/ps, with its pressure corrected to DFT's, to 45% of their starting temperature, and then to 300 K in a few ps. r²SCAN+rVV10 then relaxed each glass's atoms and volume at 0 K. Springs kept the hot anions from pairing. So fast a quench leaves more disorder than a real glass has, and the composition may really crystallise or unmix. VASP then calculated the cells in r²SCAN+rVV10 at one k-point, without spin. A cell counts as relaxed if no force is over 0.15 eV/Å. A learned potential proposes how the ions follow a strain or a field, and directions in which it slides are pinned. That can leave one cell's modulus a fifth too high. The moduli are Voigt's averages, an upper bound. Neighbours are counted within 1.32 times the cation's usual distance to its three nearest anions, and their means are over the cations. The mean bond length averages each kind of bond's median. The formation energy is from the elements' crystals and molecules, whose runs had their own cutoff and k-meshes, with no correction. The electrons' responses are plain r²SCAN's. The spectrum is of independent electrons on a finer mesh, with the empty bands raised by HSE06's shift. Tauc's line is fitted where α is 30,000 to 200,000 per cm, and no gap is given where it ends well below the cells' lowest transitions. The index is at 633 nm, from ε∞ in a finite field, with that spectrum's dispersion.", "check_against_measurements": {"summary": "Against measurements on dense films and bulk glasses of oxides and oxynitrides, this method's mean error, and its root-mean-square error in a change, were: density 1% low and 5% (45 cases); Young's modulus 18% low and 21% (29 cases); index 1% high and 3% (34 cases); dielectric constant κ 3% low and 37% (76 cases); Tauc gap 13% low and 23% (31 cases, and 1 with no value). Over amorphous materials of all sorts, they were 1% high and 2% for 50 bond lengths, and 1% high and 13% for 53 coordination numbers. No formation energy or thermal conductivity was compared.", "properties": {"density": {"bar": "met", "least_change_taken_as_resolved": "12%"}, "Young's modulus": {"bar": "missed, with an error in a change of 21% (23% among films), against a bar of 11% and 64% for predicting no change", "least_change_taken_as_resolved": "26%"}, "refractive index": {"bar": "missed, with an error in a change of 4.1% among films, against a bar of 3.5% and 19% for predicting no change", "least_change_taken_as_resolved": "7%"}, "dielectric constant κ": {"bar": "missed, with an error in a change of 37% (45% among films), against a bar of 15% and 90% for predicting no change", "least_change_taken_as_resolved": "57%"}, "Tauc gap": {"bar": "missed, with an error in a change of 23%, against a bar of 9% and 39% for predicting no change", "least_change_taken_as_resolved": "26%"}, "mean bond length": {"bar": "missed, with an error in a change of 2.7% among films, against a bar of 2% and 22% for predicting no change", "least_change_taken_as_resolved": "4%"}, "mean coordination number": {"bar": "missed, with an error in a change of 13% (15% among films), against a bar of 10% and 69% for predicting no change", "least_change_taken_as_resolved": "17%"}}}, "density_g_per_cm3": {"mean": 7.985, "standard_error": 0.099, "cells": 6}, "youngs_modulus_gpa": {"mean": 132.417, "standard_error": 5.754, "cells": 6}, "refractive_index": {"mean": 2.037, "standard_error": 0.017, "cells": 4}, "static_dielectric_constant": {"mean": 17.233, "standard_error": 1.003, "cells": 4}, "tauc_gap_ev": {"mean": 5.004, "standard_error": 0.037, "cells": 4}, "mean_coordination": {"mean": 5.874, "standard_error": 0.055, "cells": 6}, "mean_bond_length_angstrom": {"mean": 2.023, "standard_error": 0.003, "cells": 6}, "formation_energy_ev_per_atom": {"mean": -3.41, "standard_error": 0.005, "cells": 6}, "reuss_lower_bound_on_youngs_modulus_gpa": 115.127, "neighbours": {"Al": {"O": {"number": 4.524, "median_distance_angstrom": 1.8}}, "Hf": {"O": {"number": 6.466, "median_distance_angstrom": 2.11}}, "O": {"Al": {"number": 0.47, "median_distance_angstrom": 1.8}, "Hf": {"number": 1.649, "median_distance_angstrom": 2.11}, "Ta": {"number": 0.775, "median_distance_angstrom": 1.974}}, "Ta": {"O": {"number": 5.796, "median_distance_angstrom": 1.974}}}, "spectrum": {"note": "Near and below the gap it includes the defect states that so fast a quench leaves.", "photon_energy_ev": [4.0, 4.5, 5.0, 5.5, 6.0, 6.5, 7.0, 7.5, 8.0], "epsilon_2": [0.0, 0.001, 0.052, 0.39, 1.462, 2.775, 3.735, 4.308, 4.456]}, "notes_on_the_results": {"remarks": ["HSE06's highest filled and lowest empty levels at Γ, which may be a defect's, lie 4.49, 4.84, 4.89, 4.87 eV apart in the cells. It puts the six levels on each side of the gap 1.09 eV further apart, on average, than r²SCAN does.", "Tauc's line is fitted to the cells' mean r²SCAN spectrum of independent electrons, raised by that much, where α is 30,000 to 200,000 cm⁻¹. α first reaches 10,000 cm⁻¹ at 5.15 eV and 100,000 cm⁻¹ at 5.80 eV.", "The cells' own indices are 2.002, 2.045, 2.079, 2.020, and those cells' mean density is 7.944 g/cm³."]}, "run_times": ["melt and quench on the learned potential PET-MAD-S 1.6 (with VASP's single points, to correct its pressure), 6 runs (100 to 103 atoms): 6,365 to 7,003 s each on 4 vCPUs (AMD EPYC).", "r²SCAN+rVV10 relaxation in VASP, 6 runs (100 to 103 atoms): 386 to 1,543 s each on 16 vCPUs (AMD EPYC, Intel Xeon).", "r²SCAN response to a field in VASP, 4 runs (100 to 103 atoms): 962 to 2,536 s each on 16 vCPUs (AMD EPYC, Intel Xeon).", "r²SCAN+rVV10 force constants in VASP, 4 runs (100 to 103 atoms): 822 to 907 s each on 16 vCPUs (AMD EPYC).", "r²SCAN+rVV10 elastic constants in VASP, 6 runs (100 to 103 atoms): 959 to 1,941 s each on 16 vCPUs (AMD EPYC, Intel Xeon).", "HSE06 levels in VASP, 4 runs (100 to 103 atoms): 135 to 316 s each on 16 vCPUs (AMD EPYC, Intel Xeon).", "r²SCAN optical spectrum in VASP, 4 runs (100 to 103 atoms): 510 to 762 s each on 16 vCPUs (AMD EPYC, Intel Xeon)."]}